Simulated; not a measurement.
{"formula": "Ce2MgN2Se2", "space_group": "C2/m", "property": "relaxed structure and formation energy", "method": {"name": "r²SCAN", "program": "dft", "known_error": "On compounds other than oxides and halides in our tests, it missed measured formation enthalpies by 0.06 eV per atom and volumes by 1.6% on average. Its competing phases and elements may have used any of our builds. Put on one zero, their energies agreed within 0.13 meV per atom in nine of ten, but about one magnetic run in fifty ended in another state."}, "notes": ["A learned potential took the relaxation's first steps, and DFT finished it. No distortion of lower symmetry was looked for, except any that an order of spins or orbitals brings, so the crystal may be unstable against one.", "The hull is built from a list of measured and predicted phases of these elements, in the same method. Most of those were relaxed by a learned potential and then loosely by DFT, which in a few left the potential's cell as it was.", "Our list of phases has no other structure of this formula, so none was compared."], "values": {"formation_energy_eV_per_atom": -1.758, "energy_above_hull_meV_per_atom": 20, "cohesive_energy_eV_per_atom": 5.23, "band_gap_eV": 0.86, "gap_is_direct": true, "least_direct_gap_eV": 0.86, "density_g_per_cm3": 6.14, "volume_Å3_per_atom": 18.96, "magnetic_order": "none", "dimensions_of_bonding": 3, "is_polar": false, "nearest_neighbours_Å": {"Mg–N": 2.08, "Ce–N": 2.23, "Mg–Se": 2.79}, "neighbours": {"Ce": "3 N (2 at 2.23 and 1 at 2.26 Å) and 5 Se (1 at 3.12, 2 at 3.21 and 2 at 3.33 Å) [CeN₃Se₅ square antiprism; 1 more Se at 4.03 Å]", "Mg": "2 N at 2.08 Å (180° apart) and 4 Se at 2.79 Å [MgN₂Se₄ octahedron]", "N": "1 Mg at 2.08 Å and 3 Ce (2 at 2.23 and 1 at 2.26 Å)", "Se": "2 Mg at 2.79 Å (87° apart) and 5 Ce (1 at 3.12, 2 at 3.21 and 2 at 3.33 Å)"}, "shortest_distances_of_other_pairs_Å": {"Ce–Mg": 3.47, "Ce–Ce": 3.53, "Mg–Mg": 3.85}, "lowest_mixture_of_other_formulas": [{"formula": "Ce2N2Se", "space_group": "P-3m1", "share_of_atoms": 0.714, "formation_energy_eV_per_atom": -1.901, "structure_is_from": "the Materials Project"}, {"formula": "MgSe", "space_group": "P6_3mc", "share_of_atoms": 0.286, "formation_energy_eV_per_atom": -1.473, "structure_is_from": "the Materials Project"}], "energy_above_that_mixture_meV_per_atom": 20}, "structure": {"cell": {"a": 11.502, "b": 3.851, "c": 7.044, "beta": 121.72}, "sites": [["Ce", "4i", 0.1954, 0, 0.7573], ["Mg", "2a", 0, 0, 0], ["N", "4i", 0.2028, 0, 0.0837], ["Se", "4i", 0.4356, 0, 0.6721]], "relaxed_in": "r²SCAN", "before_relaxation": {"source": "a calculated one from the Alexandria database", "space_group": "C2/m", "cell": {"a": 11.54, "b": 3.868, "c": 7.065, "beta": 121.63}, "sites": [["Ce", "4i", 0.1952, 0, 0.7569], ["Mg", "2a", 0, 0, 0], ["N", "4i", 0.2032, 0, 0.0842], ["Se", "4i", 0.4357, 0, 0.6704]]}}, "notes_on_the_results": {"notes": ["Through its 3 N and 5 Se, Ce shares faces with 3 Ce and 1 Mg, edges with 6 Ce and 3 Mg, and corners with 4 Ce and 4 Mg. Through its 2 N and 4 Se, Mg shares faces with 2 Ce, edges with 6 Ce and 2 Mg, and corners with 8 Ce.", "The formation energy is relative to fcc Ce, hcp Mg, N₂ molecules and trigonal Se.", "The MgSe in the mixture lies 11 meV per atom below a measured form, which is in space group Fm-3m (COD 9008673).", "No moments survive from a start with parallel spins.", "The band gap is direct, at Γ.", "At its size, the gap in r²SCAN is typically 20 to 40% too narrow, by our tests, and can be under half the real one."]}, "run_times": {"relaxation_and_ground_state": ["The learned potential PET-MAD, first guess at the structure, which DFT may not use (7 atoms): 13 s on 4 vCPUs (AMD EPYC).", "r²SCAN single point, 3 runs (7 atoms): from 22 s (360 k-points) to 24 s (288 k-points) on 4 vCPUs (Intel Xeon), summing to 70 s.", "r²SCAN relaxation (7 atoms, 144 k-points, 5 steps): 24 s on 4 vCPUs (Intel Xeon).", "r²SCAN single point with band energies (7 atoms, 192 k-points, bands at 254 k-points): 11 s on 16 vCPUs (Intel Xeon).", "r²SCAN single point with band energies (7 atoms, 192 k-points, bands at 5 k-points): 10 s on 4 vCPUs (Intel Xeon).", "Together these used 11 vCPU-minutes."]}}